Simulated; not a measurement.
{"material": "amorphous Al₇₂B₂₈ oxide", "family": "silicate glasses and oxynitrides", "design": {"base": "Al", "second": "B", "second_percent": 28, "third": null, "third_percent": 0, "fourth": null, "fourth_percent": 0, "nitrogen": 0}, "nominal_atomic_percent": {"Al": 28.8, "B": 11.2, "O": 60.0}, "method": "One cell of this glass, which learned potentials quenched from the melt and DFT then relaxed. One cell's values scatter about the glass's. Springs kept the hot anions from pairing. So fast a quench leaves more disorder than a real glass has, and the composition may really crystallise or unmix. VASP then calculated the cells in r²SCAN+rVV10 at one k-point, without spin. A cell counts as relaxed if no force is over 0.15 eV/Å. A learned potential proposes how the ions follow a strain or a field, and directions in which it slides are pinned. That can leave one cell's modulus a fifth too high. The moduli are Voigt's averages, an upper bound. Neighbours are counted within 1.32 times the cation's usual distance to its three nearest anions, and their means are over the cations. The mean bond length averages each kind of bond's median. The formation energy is from the elements' crystals and molecules, whose runs had their own cutoff and k-meshes, with no correction. The electrons' responses are plain r²SCAN's. The spectrum is of independent electrons on a finer mesh, with the empty bands raised by HSE06's shift. Tauc's line is fitted where α is 30,000 to 200,000 per cm, and no gap is given where it ends well below the cells' lowest transitions. The index is at 633 nm, from ε∞ in a finite field, with that spectrum's dispersion.", "check_against_measurements": {"summary": "Against measurements on dense films and bulk glasses of oxides and oxynitrides, this method's mean error, and its root-mean-square error in a change, were: density 1% low and 5% (45 cases); Young's modulus 18% low and 21% (29 cases); index 1% high and 3% (34 cases); dielectric constant κ 3% low and 37% (76 cases); Tauc gap 13% low and 23% (31 cases, and 1 with no value). Over amorphous materials of all sorts, they were 1% high and 2% for 50 bond lengths, and 1% high and 13% for 53 coordination numbers. No formation energy or thermal conductivity was compared.", "properties": {"density": {"bar": "met", "least_change_taken_as_resolved": "12%"}, "Young's modulus": {"bar": "missed, with an error in a change of 21% (23% among films), against a bar of 11% and 64% for predicting no change", "least_change_taken_as_resolved": "26%"}, "refractive index": {"bar": "missed, with an error in a change of 4.1% among films, against a bar of 3.5% and 19% for predicting no change", "least_change_taken_as_resolved": "7%"}, "dielectric constant κ": {"bar": "missed, with an error in a change of 37% (45% among films), against a bar of 15% and 90% for predicting no change", "least_change_taken_as_resolved": "45%"}, "Tauc gap": {"bar": "missed, with an error in a change of 23%, against a bar of 9% and 39% for predicting no change", "least_change_taken_as_resolved": "26%"}, "mean bond length": {"bar": "missed, with an error in a change of 2.7% among films, against a bar of 2% and 22% for predicting no change", "least_change_taken_as_resolved": "4%"}, "mean coordination number": {"bar": "missed, with an error in a change of 13% (15% among films), against a bar of 10% and 69% for predicting no change", "least_change_taken_as_resolved": "17%"}}}, "atoms_in_the_cell": {"Al": 28, "B": 12, "O": 60}, "density_g_per_cm3": 2.792, "youngs_modulus_gpa": 129.546, "mean_coordination": 4.25, "mean_bond_length_angstrom": 1.73, "formation_energy_ev_per_atom": -3.009, "static_dielectric_constant": 6.676, "refractive_index": 1.616, "tauc_gap_ev": 6.056, "bulk_modulus_gpa": 93.856, "shear_modulus_gpa": 51.004, "electronic_dielectric_constant": 2.576, "hse06_gap_between_levels_at_gamma_ev": 5.697, "failures": [], "structure_from_the_learned_potential": {"cubic_cell_side_angstrom": 10.327, "positions_angstrom": {"Al": [[0.28, 4.568, 8.692], [5.229, 5.423, 6.745], [8.339, 4.045, 3.422], [0.857, 1.462, 9.688], [3.519, 1.076, 5.005], [1.273, 9.737, 6.885], [7.503, 6.418, 5.086], [2.929, 4.138, 5.453], [9.892, 4.298, 5.684], [4.786, 7.886, 8.906], [6.818, 10.279, 8.765], [8.169, 8.496, 2.221], [9.051, 3.553, 0.779], [8.597, 8.624, 7.764], [5.804, 4.761, 9.227], [9.743, 6.797, 3.35], [3.034, 7.329, 6.205], [3.236, 3.546, 2.855], [2.11, 9.296, 3.814], [1.27, 2.247, 7.045], [8.535, 0.339, 0.364], [6.588, 0.086, 5.719], [2.675, 6.625, 3.101], [5.715, 3.529, 1.459], [4.802, 2.396, 7.118], [2.045, 8.87, 0.607], [9.628, 6.831, 10.274], [1.818, 7.25, 8.824]], "B": [[9.63, 8.247, 5.627], [5.395, 8.124, 5.802], [0.24, 10.292, 1.974], [7.991, 4.896, 7.666], [4.161, 10.055, 2.206], [5.0, 6.399, 1.154], [5.645, 4.312, 4.2], [3.268, 1.55, 0.84], [6.206, 1.969, 9.576], [9.071, 1.7, 5.387], [0.802, 4.615, 2.319], [5.888, 8.864, 0.675]], "O": [[8.592, 10.002, 9.049], [8.921, 3.024, 4.81], [9.757, 4.964, 10.225], [2.235, 10.208, 5.481], [5.065, 3.952, 7.821], [5.332, 6.304, 8.408], [2.428, 1.975, 10.262], [2.754, 7.724, 4.544], [8.759, 7.286, 8.858], [1.2, 3.87, 6.001], [4.099, 6.456, 2.094], [8.544, 7.551, 6.095], [1.581, 5.618, 8.569], [7.531, 3.482, 1.82], [1.315, 0.601, 8.13], [7.206, 5.278, 6.629], [0.788, 10.269, 0.653], [0.632, 2.894, 8.574], [7.537, 4.53, 8.878], [7.291, 9.072, 0.868], [5.742, 3.09, 10.078], [5.185, 1.22, 5.802], [6.887, 4.901, 4.066], [9.361, 4.713, 7.341], [9.22, 5.454, 4.48], [5.26, 9.392, 1.87], [0.912, 0.087, 3.091], [3.343, 0.151, 1.116], [1.826, 8.069, 7.259], [2.929, 5.026, 3.906], [7.926, 7.471, 3.61], [5.81, 9.074, 4.966], [3.076, 2.328, 6.737], [9.533, 1.92, 0.242], [0.796, 7.779, 10.13], [9.262, 7.226, 1.632], [7.047, 9.518, 7.214], [0.912, 5.932, 2.752], [5.086, 3.862, 3.057], [3.166, 8.108, 9.623], [0.026, 8.055, 4.496], [5.457, 5.169, 0.662], [5.905, 1.498, 8.311], [6.957, 1.121, 10.307], [4.089, 2.394, 1.59], [10.178, 1.562, 6.136], [5.571, 9.347, 9.582], [3.416, 5.655, 6.441], [2.176, 8.269, 2.254], [9.825, 4.053, 2.357], [2.989, 2.574, 4.286], [4.468, 8.272, 6.89], [9.938, 9.193, 6.603], [5.552, 7.453, 0.455], [5.026, 4.121, 5.38], [1.796, 3.87, 1.872], [8.048, 0.846, 5.176], [5.767, 6.822, 5.569], [3.71, 10.296, 3.482], [9.163, 10.078, 1.973]]}}, "structure_relaxed_by_dft": {"cubic_cell_side_angstrom": 10.314, "positions_angstrom": {"Al": [[0.286, 4.56, 8.686], [5.225, 5.415, 6.738], [8.327, 4.036, 3.409], [0.846, 1.455, 9.675], [3.51, 1.075, 5.0], [1.278, 9.714, 6.886], [7.498, 6.399, 5.082], [2.928, 4.139, 5.443], [9.884, 4.292, 5.679], [4.783, 7.886, 8.869], [6.818, 10.267, 8.743], [8.161, 8.493, 2.231], [9.027, 3.549, 0.769], [8.588, 8.602, 7.753], [5.779, 4.75, 9.22], [9.732, 6.789, 3.342], [3.028, 7.319, 6.199], [3.222, 3.543, 2.853], [2.109, 9.286, 3.816], [1.268, 2.237, 7.038], [8.523, 0.324, 0.368], [6.579, 0.093, 5.706], [2.671, 6.628, 3.095], [5.692, 3.514, 1.454], [4.793, 2.384, 7.11], [2.051, 8.871, 0.608], [9.615, 6.825, 10.263], [1.824, 7.232, 8.829]], "B": [[9.623, 8.231, 5.62], [5.39, 8.118, 5.79], [0.249, 10.29, 1.985], [7.981, 4.884, 7.668], [4.154, 10.045, 2.201], [4.994, 6.396, 1.156], [5.634, 4.312, 4.191], [3.254, 1.551, 0.829], [6.195, 1.966, 9.556], [9.063, 1.698, 5.373], [0.799, 4.619, 2.307], [5.89, 8.854, 0.672]], "O": [[8.588, 9.978, 9.033], [8.911, 3.023, 4.799], [9.745, 4.963, 10.216], [2.238, 10.186, 5.484], [5.058, 3.941, 7.808], [5.331, 6.297, 8.394], [2.421, 1.982, 10.232], [2.754, 7.716, 4.542], [8.749, 7.257, 8.837], [1.205, 3.874, 6.001], [4.095, 6.465, 2.1], [8.534, 7.531, 6.091], [1.603, 5.593, 8.592], [7.51, 3.472, 1.814], [1.313, 0.588, 8.128], [7.194, 5.258, 6.623], [0.789, 10.264, 0.658], [0.619, 2.885, 8.561], [7.52, 4.511, 8.881], [7.292, 9.086, 0.875], [5.708, 3.077, 10.061], [5.179, 1.227, 5.782], [6.882, 4.896, 4.06], [9.355, 4.706, 7.339], [9.215, 5.449, 4.481], [5.253, 9.38, 1.866], [0.92, 0.105, 3.104], [3.334, 0.148, 1.103], [1.823, 8.045, 7.258], [2.917, 5.027, 3.899], [7.913, 7.464, 3.613], [5.793, 9.073, 4.953], [3.07, 2.308, 6.732], [9.518, 1.913, 0.251], [0.795, 7.778, 10.121], [9.248, 7.222, 1.629], [7.043, 9.498, 7.193], [0.914, 5.938, 2.736], [5.072, 3.858, 3.051], [3.172, 8.101, 9.612], [0.036, 8.042, 4.488], [5.423, 5.152, 0.66], [5.901, 1.491, 8.285], [6.96, 1.124, 10.28], [4.078, 2.386, 1.591], [10.172, 1.557, 6.123], [5.571, 9.334, 9.561], [3.411, 5.65, 6.441], [2.17, 8.267, 2.255], [9.8, 4.068, 2.34], [2.986, 2.573, 4.284], [4.462, 8.267, 6.885], [9.931, 9.176, 6.601], [5.575, 7.438, 0.46], [5.011, 4.127, 5.373], [1.792, 3.865, 1.863], [8.036, 0.844, 5.157], [5.762, 6.812, 5.563], [3.7, 10.295, 3.476], [9.159, 10.062, 1.985]]}}, "run_times": ["melt and quench on the learned potential PET-MAD-S 1.6 (with VASP's single points, to correct its pressure), 6 runs (100 atoms): 3,106 to 6,764 s each on 4 vCPUs (AMD EPYC, Intel Xeon).", "r²SCAN+rVV10 relaxation in VASP, 6 runs (100 atoms): 218 to 382 s each on 16 vCPUs (AMD EPYC, Intel Xeon).", "r²SCAN response to a field in VASP, 4 runs (100 atoms): 616 to 1,079 s each on 16 vCPUs (AMD EPYC, Intel Xeon).", "r²SCAN+rVV10 force constants in VASP, 4 runs (100 atoms): 369 to 625 s each on 16 vCPUs (AMD EPYC).", "r²SCAN+rVV10 elastic constants in VASP, 6 runs (100 atoms): 574 to 1,005 s each on 16 vCPUs (AMD EPYC, Intel Xeon).", "HSE06 levels in VASP, 4 runs (100 atoms): 90 to 118 s each on 16 vCPUs (AMD EPYC, Intel Xeon).", "r²SCAN optical spectrum in VASP, 4 runs (100 atoms): 286 to 770 s each on 16 vCPUs (AMD EPYC, Intel Xeon)."]}